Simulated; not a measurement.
{"formula": "Cs2SnP2Se6", "space_group": "P2_1/c", "property": "relaxed structure and ground state", "method": {"name": "r²SCAN+D3", "program": "dft", "in_general": "The crystal is relaxed with density functional theory in a plane-wave PAW code, using r²SCAN+D3, with spin. That is r²SCAN, a meta-GGA functional, with the D3(BJ) correction for dispersion forces. DFT starts from a learned potential's guess (PET-MAD or PET-OMat) where that lies near the starting structure, and from the starting structure too where the guess goes far. A few collinear magnetic orders are tried wherever a moment survives, and the relaxation keeps the starting symmetry unless such an order lowers it. All this is at 0 K, for perfectly ordered crystals, without zero-point energy, spin–orbit coupling or a Hubbard U. D3 adds an attraction between pairs of atoms, whose strength goes by their elements and their numbers of neighbours. It is used with Becke–Johnson damping and without its three-body term. D4 has one, but its pair terms differ too, since they depend on charges and have other fitted numbers. In the binding between layers, chains or molecules, that difference outweighed the triples in about half of 38 crystals that we compared. For some elements the pairs' strength can change abruptly with the number of neighbours, which put steps of up to 75 meV per atom in the energies of their measured crystals as we scaled the cells. Such steps turned up with Cr, Mn, Fe, Co, Ni, Ge, Mo, Tc, Ru, Pd, In, Sn, W, Re, Tl and Pb, though seldom with some of them."}, "notes": ["The dispersion term of r²SCAN+D3 can change abruptly with an atom's number of neighbours. As we scaled measured crystals' cells, this put steps of up to 6 meV per atom in the energies of some with Sn. We didn't check this crystal or its elements' references for such a step. One could make its cell and energy wrong."], "values": {"volume_Å3_per_atom": 33.15, "density_g_per_cm3": 4.19, "formation_energy_eV_per_atom": -0.717, "band_gap_eV": 2.24, "least_direct_gap_eV": 2.24, "magnetic_order": "none"}, "structure": {"cell": {"a": 10.096, "b": 12.803, "c": 11.318, "beta": 94.36}, "sites": [["Cs", "4e", 0.1098, 0.1628, 0.1013], ["Cs", "4e", 0.3427, 0.6545, 0.8418], ["Sn", "4e", 0.287, 0.025, 0.7244], ["P", "4e", 0.0162, 0.0408, 0.4128], ["P", "4e", 0.4681, 0.5795, 0.4648], ["Se", "4e", -0.0042, 0.5815, 0.7752], ["Se", "4e", 0.1537, 0.6492, 0.1135], ["Se", "4e", 0.2063, 0.1164, 0.4279], ["Se", "4e", 0.2486, 0.5635, 0.4413], ["Se", "4e", 0.4632, 0.1972, 0.9104], ["Se", "4e", 0.4566, 0.0947, 0.2098]], "relaxed_in": "r²SCAN+D3", "starting_structure": "a measured one from the Crystallography Open Database", "before_relaxation": {"space_group": "P2_1/c", "cell": {"a": 10.23, "b": 12.99, "c": 10.95, "beta": 94.53}, "sites": [["Cs", "4e", 0.114, 0.1658, 0.0978], ["Cs", "4e", 0.3426, 0.6563, 0.8407], ["Sn", "4e", 0.2774, 0.0184, 0.7303], ["P", "4e", 0.022, 0.0396, 0.4123], ["P", "4e", 0.4707, 0.5792, 0.4663], ["Se", "4e", 0.0004, 0.5792, 0.7695], ["Se", "4e", 0.1366, 0.6526, 0.1178], ["Se", "4e", 0.2126, 0.1068, 0.4346], ["Se", "4e", 0.2551, 0.5718, 0.4591], ["Se", "4e", 0.4426, 0.1911, 0.9076], ["Se", "4e", 0.4643, 0.094, 0.217]]}}, "measured": ["Measured at 293 K: a = 10.230 Å, b = 12.990 Å, c = 10.950 Å and β = 94.53° (Haynes et al., Journal of the American Chemical Society, 2017; COD 4131436). The relaxed volume is 0.6% larger. In the measured cell, the relaxed fractional coordinates put every atom within 0.23 Å of its measured place. One Cs atom's nearest Sn in the measured crystal lies at 4.40 Å, and in the relaxed one those two lie 4.21 Å apart. Either the calculation or the measurement may be at fault, since published coordinates are often much less sure than the cell."], "notes_on_the_results": {"notes": ["Relaxed Cs₂SnP₂Se₆: space group P2_1/c, 44 atoms in the primitive cell, 33.15 Å³ per atom, 4.19 g/cm³", "Neighbours: Cs1 has 11 Se at 3.62 to 4.44 Å [1 more Se at 5.13 Å]. Cs2 has 9 Se at 3.62 to 3.99 Å [1 more Se at 4.71 Å]. Sn has 5 Se (4 at 2.76 to 3.05 and 1 at 3.45 Å) [1 more Se at 3.59 Å]. P1 and P2 have 3 Se at 2.14 to 2.22 Å and 1 P at 2.26 to 2.28 Å. Se1 has 1 P at 2.21 Å, 1 Sn at 2.95 Å (P–Se–Sn 82°) and 4 Cs (3 at 3.65 to 3.92 and 1 at 4.44 Å). Se2 has 1 P at 2.21 Å, 1 Sn at 2.85 Å (P–Se–Sn 84°) and 4 Cs at 3.74 to 4.34 Å. Se3 has 1 P at 2.15 Å and 3 Cs (1 at 3.62, 1 at 3.80 and 1 at 3.88 Å). Se4 and Se6 have 1 P at 2.18 to 2.22 Å, 1 Sn at 2.76 to 3.05 Å (P–Se–Sn 80 to 86°) and 3 Cs at 3.72 to 3.92 Å. Se5 has 1 P at 2.14 Å, 1 Sn at 3.45 Å and 3 Cs (1 at 3.62, 1 at 3.80 and 1 at 4.33 Å). The shortest Sn–P distance is 3.43 Å and Cs–P 3.86 Å.", "Formation energy: −0.717 eV per atom, from bcc Cs (space group Im-3m), grey Sn (space group Fd-3m), black P (space group Cmce; measured enthalpies usually start from red P or else from white P, which lies higher) and trigonal Se (space group P3_121).", "Magnetism: no moments survive from a start with parallel spins.", "Band gap (r²SCAN+D3): 2.24 eV, direct, at Γ. The valence bands are as high at a point near k = (0.08, 0, 0.15), to within 0.01 eV. Here k is in the reciprocal axes of the conventional cell."]}, "run_times": {"this_calculation": ["The learned potential PET-MAD, first guess at the structure, which DFT may not use (44 atoms): 12 s on 4 vCPUs (AMD EPYC).", "r²SCAN+D3 single point, 2 runs (44 atoms): 31 s (8 k-points, spin-polarised) and 56 s (36 k-points) on 16 vCPUs (AMD EPYC).", "r²SCAN+D3 relaxation (44 atoms, 8 k-points, 9 steps): 94 s on 16 vCPUs (Intel Xeon).", "r²SCAN+D3 single point with band energies, 3 runs (44 atoms, 8 k-points): from 39 s to 87 s (both of those: bands at 20 k-points) on 16 vCPUs, summing to 3.3 min.", "s-dftd3, D3 dispersion energies at several volumes (44 atoms): 1 s on 4 vCPUs (AMD EPYC).", "Together these used 1.7 vCPU-hours."]}}